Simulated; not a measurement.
{"formula": "Y3PdSe2", "space_group": "Fddd", "property": "orbital make-up of the electronic states", "method": {"name": "r²SCAN, with Löwdin's projections of the states", "program": "our DFT code", "known_error": "In our tests on 61 crystals, our DFT code and VASP agreed within 0.05 eV on a centre and 1 point on a share nine times in ten, but another choice of orbitals often changes a share by 10 to 60% of itself, and typically moves a centre by 0.1 eV, or by 0.3 for an early metal's d and 0.7 for a metal's p."}, "notes": ["Our DFT code projects the states on free atoms' orbitals, made orthogonal by Löwdin's method, and our own script averages over energy, so counts and shares are approximate.", "A shell's centre is the mean energy of the middle 80% of its filled states, over all its element's atoms, and its marks are the means around their 10% and 90% points. Its count includes its share of the bonds, so a formally empty shell has one too.", "Energies are from the Fermi level, and states are counted down to −12 eV, or −17 for Y 4d and Se 4p. A shell may have gaps between its marks, so its centre is a mean and needn't be a level. Weight in a distant band can pull a mark far out, and the centre too.", "Densities of states are of both spins, and are converged to about 5%, except beside narrow peaks and in dips. Those at the Fermi level are averaged over about 0.1 eV, so beside a steep edge they take in its tail.", "The rest of the states lies in shells that aren't named, such as most elements' outer s, or in no orbital, as between the atoms. Most metals' empty p shells aren't projected on, so their neighbours' counts and shares take in part of that weight.", "The d shell of Y is wide enough to take in part of the neighbours' states, so its weight in the filled states and at the Fermi level can be too high.", "These states are calculated without spin–orbit coupling, which would split Se 4p."], "values": {"filled_shells": {"Y 4d": {"electrons_per_atom": 2.0, "centre_eV": -2.91, "lower_mark_eV": null, "upper_mark_eV": -0.2}, "Pd 4d": {"electrons_per_atom": 9.2, "centre_eV": -3.62, "lower_mark_eV": -4.2, "upper_mark_eV": -3.3}, "Se 4p": {"electrons_per_atom": 4.7, "centre_eV": -4.64, "lower_mark_eV": -5.7, "upper_mark_eV": -3.3}}, "states_at_the_fermi_level_per_eV_per_atom": 0.5, "mean_states_per_eV_per_atom_in_ranges_from_the_fermi_level": {"−1.5 to 0 eV": 0.33, "−0.3 to 0 eV": 0.57, "0 to 0.3 eV": 0.56, "0 to 1.5 eV": 0.53}, "shares_at_the_fermi_level_percent": {"Y 4d": 76, "Pd 4d": 5, "Se 4p": 4, "the rest": 15}, "states_at_the_fermi_level_per_eV_per_atom_of_its_element": {"Y 4d": 0.76, "Pd 4d": 0.15, "Se 4p": 0.067}}, "structure": {"origin_choice": 2, "cell": {"a": 8.36, "b": 11.563, "c": 24.234}, "sites": [["Y", "16e", 0.3672, 0.125, 0.125], ["Y", "32h", 0.1192, 0.3674, 0.2106], ["Pd", "16g", 0.125, 0.125, 0.0422], ["Se", "16g", 0.125, 0.125, 0.3773], ["Se", "16g", 0.125, 0.125, 0.5438]], "relaxed_in": "r²SCAN", "starting_structure": "a calculated one from the Alexandria database"}, "ground_state": {"method": "r²SCAN", "program": "our DFT code", "energy_above_hull_meV_per_atom": 46, "magnetic_order": "none"}, "notes_on_the_results": {"notes": ["Part of Y 4d lies far down, among the s bands, which pull its lower mark down to −8.0 eV, so that isn't given as a value.", "Within 1.5 eV of the Fermi level the density of states, per eV and atom and averaged over about 0.1 eV, is highest (0.78) at −0.30 eV. It stays above half of that from −0.78 to +0.78 eV. Unaveraged, it is under 0.002, as in a gap or a very light band, from about −2.13 to −1.03 eV."]}, "run_times": {"this_property": ["Our DFT code, r²SCAN single point with density of states (24 atoms, 6×6×6 k-mesh, 10×10×10 k-mesh for the density of states): 3.2 min on 16 vCPUs (Intel Xeon)."]}}